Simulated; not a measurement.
{"formula": "CuAsS2", "space_group": "Pnma", "property": "orbital make-up of the electronic states", "method": {"name": "r²SCAN+rVV10, with Löwdin's projections of the states", "program": "our DFT code", "known_error": "In our tests on 61 crystals, our DFT code and VASP agreed within 0.05 eV on a centre and 1 point on a share nine times in ten, but another choice of orbitals often changes a share by 10 to 60% of itself, and typically moves a centre by 0.1 eV, or by 0.3 for an early metal's d and 0.7 for a metal's p."}, "notes": ["Our DFT code projects the states on free atoms' orbitals, made orthogonal by Löwdin's method, and our own script averages over energy, so counts and shares are approximate.", "A shell's centre is the mean energy of the middle 80% of its filled states, over all its element's atoms, and its marks are the means around their 10% and 90% points. Its count includes its share of the bonds, so a formally empty shell has one too.", "Energies are from the valence-band top, and states are counted down to −12 eV, or −17 for As 4s, As 4p and S 3p. A shell may have gaps between its marks, so its centre is a mean and needn't be a level. Weight in a distant band can pull a mark far out, and the centre too.", "The shares of the highest filled and the lowest empty state are means over any states that are degenerate with them. Those within 0.3 eV can differ, since a flatter band nearby can outweigh that state.", "The rest of the states lies in shells that aren't named, such as most elements' outer s, or in no orbital, as between the atoms. Most metals' empty p shells aren't projected on, so their neighbours' counts and shares take in part of that weight.", "The remaining notes are on the crystal's structure and ground state.", "r²SCAN+rVV10 puts Cu's and Ag's filled d levels too high, so such a compound's gap is typically 0.6 to 1.1 eV too narrow, and can close."], "values": {"filled_shells": {"Cu 3d": {"electrons_per_atom": 9.7, "centre_eV": -2.3, "lower_mark_eV": -4.3, "upper_mark_eV": -1.0}, "As 4s": {"electrons_per_atom": 1.8, "centre_eV": -10.96, "lower_mark_eV": -15.8, "upper_mark_eV": -3.1}, "As 4p": {"electrons_per_atom": 2.7, "centre_eV": null, "lower_mark_eV": null, "upper_mark_eV": -1.6}, "S 3p": {"electrons_per_atom": 4.6, "centre_eV": -4.2, "lower_mark_eV": -7.3, "upper_mark_eV": -1.0}}, "shares_within_0.3_eV_of_the_valence_band_top_percent": {"S 3p": 51, "Cu 3d": 39, "As 4p": 4, "As 4s": 2, "the rest": 4}, "shares_within_0.3_eV_of_the_conduction_band_bottom_percent": {"As 4p": 56, "S 3p": 22, "As 4s": 3, "Cu 3d": 2, "the rest": 17}, "shares_of_the_highest_filled_state_percent": {"S 3p": 55, "Cu 3d": 39, "As 4p": 4, "the rest": 2}, "shares_of_the_lowest_empty_state_percent": {"As 4p": 60, "S 3p": 17, "As 4s": 2, "Cu 3d": 2, "the rest": 19}}, "structure": {"cell": {"a": 5.885, "b": 3.595, "c": 14.305}, "sites": [["Cu", "4c", 0.2448, 0.25, 0.1765], ["As", "4c", 0.2477, 0.25, 0.9298], ["S", "4c", 0.1208, 0.25, 0.5969], ["S", "4c", 0.3635, 0.25, 0.3265]], "relaxed_in": "r²SCAN+rVV10", "starting_structure": "a calculated one from the Alexandria database"}, "ground_state": {"method": "r²SCAN+rVV10", "program": "our DFT code", "energy_above_hull_meV_per_atom": 47, "magnetic_order": "none"}, "notes_on_the_results": {"notes": ["Part of As 4p lies far down, among the s bands, which pull its lower mark down to −12.3 eV, and can pull its centre too, which comes out at −5.19 eV, so neither is given as a value."]}, "run_times": {"this_property": ["Our DFT code, r²SCAN+rVV10 single point with density of states (16 atoms, 120 k-points, 640-point k-mesh for the density of states): 34 s on 16 vCPUs (AMD EPYC)."]}}